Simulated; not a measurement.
{"formula": "C6H11N7O4", "space_group": "P-1", "property": "relaxed structure and formation energy", "method": {"name": "r²SCAN+rVV10", "program": "dft", "known_error": "On molecular and organic crystals with hydrogen in our tests, none with a Hubbard U, it put 14 formation energies 0.1 eV per atom below their measured enthalpies, and made volumes 5% too small, on average. Its competing phases and elements may have used any of our builds. Put on one zero, their energies agreed within 0.13 meV per atom in nine of ten, but about one magnetic run in fifty ended in another state."}, "notes": ["The hull is built from a list of measured and predicted phases of these elements, in the same method. Most of those were relaxed by a learned potential and then loosely by DFT, which in a few left the potential's cell as it was.", "The formation energy leaves out zero-point energy, which matters with so much hydrogen, and in our tests those of compounds rich in N–H bonds lay 0.06 to 0.19 eV per atom below their measured enthalpies.", "The cohesive energy is relative to free atoms, and not to free molecules.", "An organic compound can lie far above the hull and still keep, since its bonds change only over high barriers.", "The groups are judged by their atoms' distances, and leave out bonds to metals.", "A label such as C1 counts that element's sites, in the structure's order.", "The formation energy is relative to graphite, H₂ molecules, O₂ molecules and N₂ molecules.", "Our list of phases has no other structure of this formula, so none was compared.", "In a crystal of molecules, the gap in r²SCAN+rVV10 was typically 35 to 45% narrower than by G₀W₀ in our tests."], "values": {"formation_energy_eV_per_atom": -0.516, "energy_above_hull_meV_per_atom": 43, "cohesive_energy_eV_per_atom": 4.69, "band_gap_eV": 2.96, "gap_is_direct": false, "least_direct_gap_eV": 3.08, "density_g_per_cm3": 1.74, "volume_Å3_per_atom": 8.33, "magnetic_order": "none", "covalent_groups_of_non_metals_per_formula_unit": {"C5H3N4O3": 1, "CH6N3": 1, "H2O": 1}, "dimensions_of_bonding": 0, "is_polar": false, "nearest_neighbours_Å": {"H–O": 0.97, "H–N": 1.01, "C–O": 1.24, "C–N": 1.33, "C–C": 1.39}, "neighbours": {"C1": "1 O at 1.25 Å, 1 N at 1.40 Å and 1 C at 1.40 Å", "C2 and C6": "1 O at 1.24 to 1.27 Å and 2 N at 1.34 to 1.38 Å", "C3": "2 C at 1.39 and 1.40 Å and 1 N at 1.39 Å", "C4": "2 N at 1.33 and 1.37 Å and 1 C at 1.39 Å", "C5": "3 N at 1.33 Å", "H1 and H3": "1 O at 0.97 to 0.98 Å, facing 1 O at 1.77 to 1.82 Å (O–H···O 162 to 169°)", "H2, H4, H6, H8, H10 and H11": "1 N at 1.02 to 1.04 Å, facing 1 O at 1.78 to 1.90 Å (N–H···O 159 to 178°)", "H5": "1 N at 1.01 Å, facing 1 O at 2.22 Å (N–H···O 129°)", "H7": "1 N at 1.01 Å, facing 1 O at 2.33 Å (N–H···O 128°)", "H9": "1 N at 1.03 Å, facing 1 N at 1.90 Å (N–H···N 174°)", "O1, O3 and O4": "1 C at 1.24 to 1.27 Å", "O2": "2 H at 0.97 and 0.98 Å (107° apart)", "N1, N3 and N6": "1 H at 1.02 to 1.04 Å and 2 C at 1.36 to 1.40 Å (C–N–C 109 to 126°)", "N2, N5 and N7": "2 H at 1.01 to 1.03 Å (118 to 121° apart) and 1 C at 1.33 Å", "N4": "2 C at 1.33 and 1.34 Å (115° apart)"}, "lowest_mixture_of_other_formulas": [{"formula": "NH4CH2O2N", "space_group": "Ibam", "share_of_atoms": 0.638, "formation_energy_eV_per_atom": -0.731, "structure_is_from": "the Materials Project"}, {"formula": "C", "share_of_atoms": 0.147}, {"formula": "N2", "space_group": "P4_2/mnm", "share_of_atoms": 0.125, "formation_energy_eV_per_atom": -0.047, "structure_is_from": "the Materials Project"}, {"formula": "NH4HCO3", "space_group": "Pccn", "share_of_atoms": 0.089, "formation_energy_eV_per_atom": -0.965, "structure_is_from": "the Materials Project"}], "energy_above_that_mixture_meV_per_atom": 43}, "measured": ["Measured at an unlisted temperature: a = 6.872 Å, b = 7.975 Å, c = 10.477 Å, α = 70.46°, β = 84.90° and γ = 66.26° (Poje et al., Zeitschrift für Kristallographie - New Crystal Structures 215, 583, 2000; COD 8101353). The relaxed volume is 5.6% smaller. In the measured cell, the relaxed fractional coordinates put every atom but H within 0.06 Å of its measured place, and every H within 0.26 Å. A measured place of H is often rough, above all where it was found with X-rays, which hardly see H and put it too near the atom that it is bonded to.", "Measured: volume 8.83 Å³/atom (293 K, diffraction)."], "structure": {"cell": {"a": 6.569, "b": 7.827, "c": 10.397, "alpha": 70.99, "beta": 85.46, "gamma": 67.63}, "sites": [["C", "2i", 0.1264, 0.2418, 0.4558], ["C", "2i", 0.1908, 0.0765, 0.7047], ["C", "2i", 0.2254, 0.053, 0.4464], ["C", "2i", 0.2995, 0.8948, 0.5644], ["C", "2i", 0.3561, 0.3644, 0.9935], ["C", "2i", 0.3741, 0.7821, 0.3861], ["H", "2i", 0.0268, 0.9407, 0.8999], ["H", "2i", 0.0468, 0.3724, 0.608], ["H", "2i", 0.0965, 0.1536, 0.9796], ["H", "2i", 0.1072, 0.624, 0.9041], ["H", "2i", 0.2121, 0.4748, 0.8025], ["H", "2i", 0.2234, 0.0544, 0.2372], ["H", "2i", 0.2011, 0.4658, 0.1476], ["H", "2i", 0.3752, 0.8906, 0.9536], ["H", "2i", 0.4704, 0.2913, 0.1876], ["H", "2i", 0.4565, 0.5878, 0.589], ["H", "2i", 0.4452, 0.7732, 0.1299], ["O", "2i", 0.0523, 0.4002, 0.3608], ["O", "2i", 0.0614, 0.1411, 0.074], ["O", "2i", 0.1649, 0.0999, 0.8207], ["O", "2i", 0.4392, 0.6673, 0.3189], ["N", "2i", 0.1154, 0.2392, 0.591], ["N", "2i", 0.2024, 0.4905, 0.8957], ["N", "2i", 0.2747, 0.9799, 0.3372], ["N", "2i", 0.2871, 0.8976, 0.6923], ["N", "2i", 0.3429, 0.3828, 0.117], ["N", "2i", 0.3909, 0.7306, 0.5261], ["N", "2i", 0.4794, 0.7828, 0.0312]], "relaxed_in": "r²SCAN+rVV10", "before_relaxation": {"source": "a measured one from the Crystallography Open Database", "space_group": "P-1", "cell": {"a": 6.872, "b": 7.975, "c": 10.477, "alpha": 70.46, "beta": 84.9, "gamma": 66.26}, "sites": [["C", "2i", 0.1257, 0.2399, 0.4581], ["C", "2i", 0.1969, 0.0725, 0.7066], ["C", "2i", 0.2239, 0.0527, 0.4496], ["C", "2i", 0.3014, 0.8957, 0.5664], ["C", "2i", 0.3554, 0.3647, 0.9905], ["C", "2i", 0.3718, 0.7846, 0.3884], ["H", "2i", 0.0099, 0.9251, 0.9038], ["H", "2i", 0.0668, 0.344, 0.6031], ["H", "2i", 0.0803, 0.1565, 0.982], ["H", "2i", 0.1243, 0.6052, 0.9074], ["H", "2i", 0.2172, 0.4713, 0.8229], ["H", "2i", 0.2256, 0.0423, 0.2537], ["H", "2i", 0.2302, 0.469, 0.1304], ["H", "2i", 0.3898, 0.8722, 0.9614], ["H", "2i", 0.4446, 0.3052, 0.1716], ["H", "2i", 0.4471, 0.621, 0.5773], ["H", "2i", 0.4579, 0.7803, 0.1159], ["O", "2i", 0.0496, 0.3969, 0.3635], ["O", "2i", 0.0572, 0.1442, 0.0715], ["O", "2i", 0.173, 0.0962, 0.8212], ["O", "2i", 0.4351, 0.6723, 0.3218], ["N", "2i", 0.1188, 0.2353, 0.5926], ["N", "2i", 0.2082, 0.4896, 0.8927], ["N", "2i", 0.2701, 0.9807, 0.3404], ["N", "2i", 0.2942, 0.8956, 0.6943], ["N", "2i", 0.3397, 0.3824, 0.1123], ["N", "2i", 0.3924, 0.7332, 0.5269], ["N", "2i", 0.483, 0.7817, 0.0322]]}}, "notes_on_the_results": {"notes": ["DFT reaches this structure both by itself and after a learned potential has taken the relaxation's first steps. No distortion of lower symmetry was looked for, except any that an order of spins or orbitals brings, so the crystal may be unstable against one.", "Its volume ends 6% smaller than in the measured structure from which it began. The calculation leaves out thermal and zero-point expansion.", "The strongest bonds, judged by their lengths, form separate C₅H₃O₃N₄, CH₆N₃ and H₂O groups, and the shortest contact between those is H–O at 1.77 Å. Between atoms other than H it is O–O at 2.74 Å.", "The relaxed crystal is itself among the listed phases, and the Materials Project or the COD lists a sample in its space group.", "No moments survive from a start with parallel spins.", "The band gap is indirect, from the zone-boundary point k = (0, 0.5, 0) to Γ. The least direct gap lies at Γ. Here k is in the reciprocal axes of the conventional cell."]}, "run_times": {"relaxation_and_ground_state": ["The learned potential PET-MAD, first guess at the structure, which DFT may not use (56 atoms): 49 s on 4 vCPUs (AMD EPYC).", "r²SCAN+rVV10 single point, 2 runs (56 atoms, 24 k-points, spin-polarised): 10 to 13 s each on 16 vCPUs (AMD EPYC).", "r²SCAN+rVV10 relaxation, 4 runs (56 atoms): from 14 s (18 k-points, 5 steps) to 31 s (24 k-points, 14 steps) on 16 vCPUs (AMD EPYC), summing to 92 s.", "r²SCAN+rVV10 single point with band energies, 3 runs (56 atoms, 24 k-points): from 10 s (bands at 30 k-points) to 16 s (bands at 74 k-points) on 16 vCPUs (AMD EPYC), summing to 41 s.", "Together these used 45 vCPU-minutes."]}}